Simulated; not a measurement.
{"formula": "PbSe", "space_group": "P6_3/mmc", "property": "refractive index and optical absorption", "method": {"name": "r²SCAN+rVV10 by independent particles, moved to HSE06's gap, without excitons, local fields, phonons or spin–orbit coupling", "program": "dft", "known_error": "In our test on PbTe, whose gap spin–orbit coupling nearly closes, this method falsely made it a solar cell of 28% efficiency."}, "notes": ["If p, d or f levels of Pb form a band edge, spin–orbit coupling mixes them, which can brighten a weak or forbidden transition, though not one that parity forbids, and can shrink the spread between polarisations.", "The remaining notes are on the crystal's structure and ground state.", "Without spin–orbit coupling, the gap in r²SCAN+rVV10 of a compound of Pb, Bi or Po can be far wider than the real one, as it is in PbTe and Bi₂Te₃.", "With spin–orbit coupling a gap in r²SCAN+rVV10 is usually too narrow, so it needn't be nearer the real one than the gap without."], "caution": "Some of these results are doubtful; see the notes after them.", "structure": {"cell": {"a": 4.196, "c": 7.605}, "sites": [["Pb", "2c", "1/3", "2/3", 0.25], ["Se", "2a", 0, 0, 0]], "relaxed_in": "r²SCAN+rVV10", "starting_structure": "a calculated one from the Alexandria database"}, "values": {"refractive_index_at_long_wavelengths": 4.15, "electronic_permittivity": 17.3, "refractive_index_at_589_nm": 5.29, "refractive_index_at_589_nm_by_polarisation": {"across c": 4.68, "along c": 6.38}, "birefringence_at_long_wavelengths": 1.08, "birefringence_at_589_nm": 1.697, "abbe_number": null, "onset_of_direct_absorption_at_1_per_μm_eV": 0.7, "onset_above_band_gap_eV": 0.38, "onset_of_direct_absorption_at_10_per_μm_eV": 1.49, "direct_absorption_at_589_nm_per_μm": 19, "efficiency_of_an_ideal_solar_cell_0.5_μm_thick_by_direct_absorption_percent": 5.0}, "measured": ["Measured on PbSe (Fm-3m): electronic permittivity 22.9 (low temperature).", "Measured on PbSe (rock-salt, Fm-3m): electronic permittivity 23.", "Measured on PbSe (NaCl-type, Fm-3m): refractive index 4.54 (at 6000 nm).", "Measured on PbSe (Fm-3m): refractive index 4.74 (at 10420 nm).", "Measured on PbSe (Fm-3m): refractive index 4.59 (at 3000 nm, average of several specimens, reflection).", "Measured on PbSe (Fm-3m): refractive index 4.75 (at 10000 nm, 300 K).", "Measured on PbSe (Fm-3m): refractive index 4.6 (at 3000 nm).", "Measured on PbSe (Fm-3m): refractive index 4.69 (extrapolated to infinite wavelength)."], "ground_state": {"method": "r²SCAN+rVV10", "program": "dft", "energy_above_hull_meV_per_atom": 96, "magnetic_order": "none"}, "notes_on_the_results": {"notes": ["Spin–orbit coupling takes much of HSE06's gap, so this spectrum, which lacks it, may be far from the real one.", "Every transition is moved up by 0.18 eV, which makes the least direct gap 0.47 eV, as in HSE06. The band gap in HSE06 is 0.32 eV, and without phonons nothing is absorbed between the two.", "The transition across r²SCAN+rVV10's least direct gap, at M, is weak: its Kane energy 2|p|²/m is 0.59 eV, as a mean over polarisations (0.89 across c and 0.00 along c). The first transition at that point whose mean Kane energy is 1 eV or more lies 0.66 eV higher.", "Some polarisation reaches 1 per μm at 0.59 eV, and at 0.74 eV all of them do, a spread of 0.15 eV. By axis, it is first reached at 0.59 eV across c and 0.74 eV along c.", "Up to 7 eV, the mean ε₂, smoothed by 0.1 eV, has a peak of 34 at 2.7 eV.", "Light of 589 nm lies above the direct gap, so the index there is the real part of a complex one, which we haven't tested and which can change fast with the wavelength. The mean index rises by 0.9467 from 656 to 486 nm, for an Abbe number of 4.6, which doesn't count, since the crystal absorbs at or near those wavelengths.", "Sunlight (AM1.5G) offers 68.7 mA/cm² above the band gap of 0.32 eV, of which a film 500 nm thick on a mirror, with no reflection at its front, absorbs 60.3 by direct transitions. With only the radiative loss of a perfect absorber with that gap, a film's efficiency would be 5.0%.", "Spin–orbit coupling, which is left out, leaves little or no band gap, and may move the onsets too. A solar cell's efficiency could be far from this one.", "The onsets share the error of HSE06's gap. In our tests on 27 semiconductors to which it gave under 1 eV, HSE06 missed the measured gap by 0.2 eV on average.", "The remaining notes are on the crystal's structure and ground state.", "The crystal lies 96 meV per atom above another structure of this formula, a measured one (COD 9011360) in space group Fm-3m."]}, "run_times": {"this_property": ["HSE06 single point with band energies, 2 runs (4 atoms, 196 k-points): 17 s (bands at 3 k-points) and 18 s (bands at 5 k-points) on 16 vCPUs (AMD EPYC).", "r²SCAN+rVV10 single point with independent-particle optics (4 atoms, 405 k-points, 52 bands, k·p interpolation between the k-points): 15 s on 4 vCPUs (AMD EPYC).", "r²SCAN+rVV10 single point with independent-particle optics (4 atoms, 405 k-points, 1 k-point for the optics, 6 empty bands): 8 s on 4 vCPUs (AMD EPYC).", "Together these used 11 vCPU-minutes."]}}